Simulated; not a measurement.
{"material": "amorphous Ba₀.₆Ti₀.₄O₁.₂N₀.₁₃ on GaN", "family": "amorphous insulators on GaN and silicon carbide", "design": {"channel": "GaN", "host": "Ba", "guest": "Ti", "share": 0.4, "nitrogen": 0.1}, "what": "one periodic stack of amorphous Ba₀.₆Ti₀.₄O₁.₂N₀.₁₃ and GaN(0001), with two interfaces", "formula": "Ba26Ga120Ti17H18N126O60", "method": "Quenched from the melt with the learned potential PET-MAD, and partly relaxed in r²SCAN with the channel's inner planes held. The barriers use this stack's line-up, HSE06 edges for the channel, and dielectric-dependent PBE0 edges for the vibrating glass. The channel is two mirrored halves, whose backs are capped with hydrogen and face each other across a gap.", "check_against_measurements": {"summary": "Barriers for holes were compared with 18 photoemission values from three groups, mostly of simple oxides on GaN. A change of insulator within one group's values was 0.63 eV off, against 1.03 eV for predicting no change, but among the metal oxides alone it was hardly better than predicting no change. Barriers for electrons failed the same check (1.6 eV off, no better than no change), and oxynitrides, the interface's own dipole and the other properties are unchecked.", "properties": {"barrier for holes": {"bar": "missed, with an error in a change of 0.63 eV, where 0.5 was allowed and predicting no change gives 1.03", "least_change_taken_as_resolved": "0.65 eV"}}, "failed": {"barrier for electrons": "an error in a change of 1.63 eV, against a bar of 0.50 and 1.60 for predicting no change"}}, "known_limit": "Against 12 measured cases on GaN and SiC, ten of this method's conduction edges were within about 0.8 eV, as often high as low. MgO's was about 3 eV too low, and that of an oxide of Al and Ti 1.5 eV too high. So a change in the barrier for electrons between insulators was no better than predicting none.", "caveats": ["By our own rule, a cell is partly crystallised if its cations' strongest Bragg peak is over half a perfect crystal's. Glassy ones have 0.15 to 0.4 of it, and some lie between.", "The hybrid's gaps of these glasses can miss those of real films by about 2 eV either way. Silica's is 9.9 eV against a measured 8.9 (Afanas'ev and Stesmans, 2000), and MgO's barriers on GaN are 2.3 eV for holes and 0.1 for electrons, against a measured 1.2 and 2.8 (Supardan and colleagues, 2019)."], "quench_ps": 13.8, "partly_crystallised": false, "strongest_bragg_peak_of_the_cations": 0.272, "barriers_ev": {"electrons": 1.457, "holes": 0.279}, "r2scan_gap_at_one_k_point_ev": 1.371, "largest_force_left_ev_angstrom": 0.322, "structure_from_learned_potential": {"lattice_angstrom": [[9.567, 5.524, 0.0], [-9.567, 5.524, 0.0], [0.0, 0.0, 52.026]], "sites_fractional": [["Ga", 0.0001, 0.5041, 0.538], ["Ga", 0.1679, 0.8381, 0.5406], ["Ga", 0.9934, 0.9986, 0.5401], ["Ga", 0.1672, 0.3348, 0.5307], ["Ga", 0.3264, 0.6634, 0.5416], ["Ga", 0.3317, 0.1633, 0.541], ["Ga", 0.4961, 0.4937, 0.5384], ["Ga", 0.6655, 0.8322, 0.5402], ["Ga", 0.5014, 0.9976, 0.537], ["Ga", 0.6622, 0.3331, 0.5369], ["Ga", 0.8305, 0.664, 0.5396], ["Ga", 0.8312, 0.1688, 0.5419], ["N", 0.1657, 0.6716, 0.5273], ["N", 0.333, 0.0001, 0.5268], ["N", 0.1645, 0.1642, 0.5275], ["N", 0.3339, 0.5023, 0.526], ["N", 0.4966, 0.8261, 0.5274], ["N", 0.4936, 0.3271, 0.5259], ["N", 0.6633, 0.6636, 0.5274], ["N", 0.8301, 0.0027, 0.5276], ["N", 0.6674, 0.1676, 0.5265], ["N", 0.8308, 0.5003, 0.5262], ["N", 0.9986, 0.8333, 0.5277], ["N", 0.999, 0.3346, 0.5266], ["Ga", 0.1673, 0.6682, 0.4897], ["Ga", 0.3329, 0.9997, 0.4894], ["Ga", 0.1668, 0.1637, 0.4888], ["Ga", 0.3361, 0.5033, 0.4884], ["Ga", 0.4997, 0.8316, 0.4897], ["Ga", 0.4988, 0.332, 0.489], ["Ga", 0.6668, 0.6668, 0.4897], ["Ga", 0.8325, 0.0005, 0.49], ["Ga", 0.6672, 0.1668, 0.4892], ["Ga", 0.833, 0.5008, 0.489], ["Ga", 0.0001, 0.833, 0.4899], ["Ga", 0.9971, 0.333, 0.4885], ["N", 0.0, 0.5, 0.4771], ["N", 0.1667, 0.8333, 0.4771], ["N", 0.0, 0.0, 0.4771], ["N", 0.1667, 0.3333, 0.4771], ["N", 0.3333, 0.6667, 0.4771], ["N", 0.3333, 0.1667, 0.4771], ["N", 0.5, 0.5, 0.4771], ["N", 0.6667, 0.8333, 0.4771], ["N", 0.5, 0.0, 0.4771], ["N", 0.6667, 0.3333, 0.4771], ["N", 0.8333, 0.6667, 0.4771], ["N", 0.8333, 0.1667, 0.4771], ["Ga", 0.0, 0.5, 0.4395], ["Ga", 0.1667, 0.8333, 0.4395], ["Ga", 0.0, 0.0, 0.4395], ["Ga", 0.1667, 0.3333, 0.4395], ["Ga", 0.3333, 0.6667, 0.4395], ["Ga", 0.3333, 0.1667, 0.4395], ["Ga", 0.5, 0.5, 0.4395], ["Ga", 0.6667, 0.8333, 0.4395], ["Ga", 0.5, 0.0, 0.4395], ["Ga", 0.6667, 0.3333, 0.4395], ["Ga", 0.8333, 0.6667, 0.4395], ["Ga", 0.8333, 0.1667, 0.4395], ["N", 0.1667, 0.6667, 0.4272], ["N", 0.3333, 1.0, 0.4272], ["N", 0.1667, 0.1667, 0.4272], ["N", 0.3333, 0.5, 0.4272], ["N", 0.5, 0.8333, 0.4272], ["N", 0.5, 0.3333, 0.4272], ["N", 0.6667, 0.6667, 0.4272], ["N", 0.8333, 1.0, 0.4272], ["N", 0.6667, 0.1667, 0.4272], ["N", 0.8333, 0.5, 0.4272], ["N", 0.0, 0.8333, 0.4272], ["N", 1.0, 0.3333, 0.4272], ["Ga", 0.1667, 0.6667, 0.3895], ["Ga", 0.3333, 1.0, 0.3895], ["Ga", 0.1667, 0.1667, 0.3895], ["Ga", 0.3333, 0.5, 0.3895], ["Ga", 0.5, 0.8333, 0.3895], ["Ga", 0.5, 0.3333, 0.3895], ["Ga", 0.6667, 0.6667, 0.3895], ["Ga", 0.8333, 1.0, 0.3895], ["Ga", 0.6667, 0.1667, 0.3895], ["Ga", 0.8333, 0.5, 0.3895], ["Ga", 0.0, 0.8333, 0.3895], ["Ga", 1.0, 0.3333, 0.3895], ["N", 0.0, 0.5, 0.3772], ["N", 0.1667, 0.8333, 0.3772], ["N", 0.0, 0.0, 0.3772], ["N", 0.1667, 0.3333, 0.3772], ["N", 0.3333, 0.6667, 0.3772], ["N", 0.3333, 0.1667, 0.3772], ["N", 0.5, 0.5, 0.3772], ["N", 0.6667, 0.8333, 0.3772], ["N", 0.5, 0.0, 0.3772], ["N", 0.6667, 0.3333, 0.3772], ["N", 0.8333, 0.6667, 0.3772], ["N", 0.8333, 0.1667, 0.3772], ["Ga", 0.0, 0.5, 0.3396], ["Ga", 0.1667, 0.8333, 0.3396], ["Ga", 0.0, 0.0, 0.3396], ["Ga", 0.1667, 0.3333, 0.3396], ["Ga", 0.3333, 0.6667, 0.3396], ["Ga", 0.3333, 0.1667, 0.3396], ["Ga", 0.5, 0.5, 0.3396], ["Ga", 0.6667, 0.8333, 0.3396], ["Ga", 0.5, 0.0, 0.3396], ["Ga", 0.6667, 0.3333, 0.3396], ["Ga", 0.8333, 0.6667, 0.3396], ["Ga", 0.8333, 0.1667, 0.3396], ["N", 0.1667, 0.6667, 0.3273], ["N", 0.3333, 1.0, 0.3273], ["N", 0.1667, 0.1667, 0.3273], ["N", 0.3333, 0.5, 0.3273], ["N", 0.5, 0.8333, 0.3273], ["N", 0.5, 0.3333, 0.3273], ["N", 0.6667, 0.6667, 0.3273], ["N", 0.8333, 1.0, 0.3273], ["N", 0.6667, 0.1667, 0.3273], ["N", 0.8333, 0.5, 0.3273], ["N", 0.0, 0.8333, 0.3273], ["N", 1.0, 0.3333, 0.3273], ["H", 0.3333, 1.0, 0.3077], ["H", 0.1667, 0.1667, 0.3077], ["H", 0.3333, 0.5, 0.3077], ["H", 0.5, 0.8333, 0.3077], ["H", 0.6667, 0.6667, 0.3077], ["H", 0.6667, 0.1667, 0.3077], ["H", 0.8333, 0.5, 0.3077], ["H", 0.0, 0.8333, 0.3077], ["H", 1.0, 0.3333, 0.3077], ["Ga", 0.0039, 0.4974, 0.9971], ["Ga", 0.1621, 0.8351, 0.9994], ["Ga", 0.0015, 0.0085, 0.0015], ["Ga", 0.1942, 0.3487, 0.0005], ["Ga", 0.3326, 0.6668, 0.0073], ["Ga", 0.3351, 0.1656, 0.9978], ["Ga", 0.4756, 0.4885, 0.9985], ["Ga", 0.6653, 0.8275, 0.001], ["Ga", 0.4992, 0.9991, 0.9995], ["Ga", 0.6684, 0.3369, 0.9998], ["Ga", 0.829, 0.6656, 0.9992], ["Ga", 0.8337, 0.1658, 0.9994], ["N", 0.1645, 0.6688, 0.0115], ["N", 0.3323, 0.9978, 0.0115], ["N", 0.1734, 0.1699, 0.0122], ["N", 0.3361, 0.5094, 0.0179], ["N", 0.5011, 0.8349, 0.0131], ["N", 0.4985, 0.333, 0.0115], ["N", 0.6565, 0.6553, 0.011], ["N", 0.8299, 0.9983, 0.0128], ["N", 0.6669, 0.1678, 0.0117], ["N", 0.8385, 0.5025, 0.0111], ["N", 0.9958, 0.8347, 0.0123], ["N", 0.0081, 0.3313, 0.0104], ["Ga", 0.1642, 0.6665, 0.0501], ["Ga", 0.3333, 0.0004, 0.0493], ["Ga", 0.1684, 0.1674, 0.0498], ["Ga", 0.3339, 0.4997, 0.0532], ["Ga", 0.5017, 0.835, 0.0509], ["Ga", 0.4994, 0.3334, 0.0492], ["Ga", 0.6647, 0.6639, 0.0492], ["Ga", 0.8332, 0.0003, 0.0502], ["Ga", 0.667, 0.1672, 0.0496], ["Ga", 0.8343, 0.5004, 0.0491], ["Ga", 0.9992, 0.8332, 0.0498], ["Ga", 0.0016, 0.3331, 0.0488], ["N", 0.0, 0.5, 0.0622], ["N", 0.1667, 0.8333, 0.0622], ["N", 0.0, 0.0, 0.0622], ["N", 0.1667, 0.3333, 0.0622], ["N", 0.3333, 0.6667, 0.0622], ["N", 0.3333, 0.1667, 0.0622], ["N", 0.5, 0.5, 0.0622], ["N", 0.6667, 0.8333, 0.0622], ["N", 0.5, 0.0, 0.0622], ["N", 0.6667, 0.3333, 0.0622], ["N", 0.8333, 0.6667, 0.0622], ["N", 0.8333, 0.1667, 0.0622], ["Ga", 0.0, 0.5, 0.0998], ["Ga", 0.1667, 0.8333, 0.0998], ["Ga", 0.0, 0.0, 0.0998], ["Ga", 0.1667, 0.3333, 0.0998], ["Ga", 0.3333, 0.6667, 0.0998], ["Ga", 0.3333, 0.1667, 0.0998], ["Ga", 0.5, 0.5, 0.0998], ["Ga", 0.6667, 0.8333, 0.0998], ["Ga", 0.5, 0.0, 0.0998], ["Ga", 0.6667, 0.3333, 0.0998], ["Ga", 0.8333, 0.6667, 0.0998], ["Ga", 0.8333, 0.1667, 0.0998], ["N", 0.1667, 0.6667, 0.1121], ["N", 0.3333, 1.0, 0.1121], ["N", 0.1667, 0.1667, 0.1121], ["N", 0.3333, 0.5, 0.1121], ["N", 0.5, 0.8333, 0.1121], ["N", 0.5, 0.3333, 0.1121], ["N", 0.6667, 0.6667, 0.1121], ["N", 0.8333, 1.0, 0.1121], ["N", 0.6667, 0.1667, 0.1121], ["N", 0.8333, 0.5, 0.1121], ["N", 0.0, 0.8333, 0.1121], ["N", 1.0, 0.3333, 0.1121], ["Ga", 0.1667, 0.6667, 0.1498], ["Ga", 0.3333, 1.0, 0.1498], ["Ga", 0.1667, 0.1667, 0.1498], ["Ga", 0.3333, 0.5, 0.1498], ["Ga", 0.5, 0.8333, 0.1498], ["Ga", 0.5, 0.3333, 0.1498], ["Ga", 0.6667, 0.6667, 0.1498], ["Ga", 0.8333, 1.0, 0.1498], ["Ga", 0.6667, 0.1667, 0.1498], ["Ga", 0.8333, 0.5, 0.1498], ["Ga", 0.0, 0.8333, 0.1498], ["Ga", 1.0, 0.3333, 0.1498], ["N", 0.0, 0.5, 0.1621], ["N", 0.1667, 0.8333, 0.1621], ["N", 0.0, 0.0, 0.1621], ["N", 0.1667, 0.3333, 0.1621], ["N", 0.3333, 0.6667, 0.1621], ["N", 0.3333, 0.1667, 0.1621], ["N", 0.5, 0.5, 0.1621], ["N", 0.6667, 0.8333, 0.1621], ["N", 0.5, 0.0, 0.1621], ["N", 0.6667, 0.3333, 0.1621], ["N", 0.8333, 0.6667, 0.1621], ["N", 0.8333, 0.1667, 0.1621], ["Ga", 0.0, 0.5, 0.1997], ["Ga", 0.1667, 0.8333, 0.1997], ["Ga", 0.0, 0.0, 0.1997], ["Ga", 0.1667, 0.3333, 0.1997], ["Ga", 0.3333, 0.6667, 0.1997], ["Ga", 0.3333, 0.1667, 0.1997], ["Ga", 0.5, 0.5, 0.1997], ["Ga", 0.6667, 0.8333, 0.1997], ["Ga", 0.5, 0.0, 0.1997], ["Ga", 0.6667, 0.3333, 0.1997], ["Ga", 0.8333, 0.6667, 0.1997], ["Ga", 0.8333, 0.1667, 0.1997], ["N", 0.1667, 0.6667, 0.212], ["N", 0.3333, 1.0, 0.212], ["N", 0.1667, 0.1667, 0.212], ["N", 0.3333, 0.5, 0.212], ["N", 0.5, 0.8333, 0.212], ["N", 0.5, 0.3333, 0.212], ["N", 0.6667, 0.6667, 0.212], ["N", 0.8333, 1.0, 0.212], ["N", 0.6667, 0.1667, 0.212], ["N", 0.8333, 0.5, 0.212], ["N", 0.0, 0.8333, 0.212], ["N", 1.0, 0.3333, 0.212], ["H", 0.3333, 1.0, 0.2316], ["H", 0.1667, 0.1667, 0.2316], ["H", 0.3333, 0.5, 0.2316], ["H", 0.5, 0.8333, 0.2316], ["H", 0.6667, 0.6667, 0.2316], ["H", 0.6667, 0.1667, 0.2316], ["H", 0.8333, 0.5, 0.2316], ["H", 0.0, 0.8333, 0.2316], ["H", 1.0, 0.3333, 0.2316], ["O", 0.5091, 0.9827, 0.5722], ["N", 0.2438, 0.9806, 0.8794], ["Ba", 0.3327, 0.3156, 0.6627], ["Ba", 0.5329, 0.5074, 0.7221], ["O", 0.6609, 0.9427, 0.9173], ["Ba", 0.8005, 0.8383, 0.8843], ["O", 0.3592, 0.1476, 0.9625], ["Ti", 0.1303, 0.8059, 0.8699], ["O", 0.8828, 0.2731, 0.819], ["O", 0.7222, 0.4978, 0.8018], ["Ti", 0.397, 0.0116, 0.5928], ["Ba", 0.9707, 0.3396, 0.6604], ["O", 0.193, 0.8733, 0.577], ["O", 0.9763, 0.5027, 0.5729], ["O", 0.2287, 0.7969, 0.8418], ["O", 0.0208, 0.4878, 0.9627], ["O", 0.6611, 0.3542, 0.5731], ["O", 0.4643, 0.4467, 0.5724], ["O", 0.8263, 0.6738, 0.5757], ["Ba", 0.4241, 0.0688, 0.8373], ["O", 0.1725, 0.1211, 0.622], ["O", 0.9167, 0.0744, 0.8568], ["O", 0.4048, 0.3148, 0.8677], ["O", 0.4033, 0.3943, 0.81], ["O", 0.2131, 0.4825, 0.6364], ["Ba", 0.8771, 0.4411, 0.7688], ["O", 0.0463, 0.6612, 0.797], ["Ba", 0.0977, 0.2835, 0.5995], ["Ba", 0.0429, 0.7987, 0.6957], ["Ti", 0.5582, 0.4112, 0.8869], ["O", 0.8144, 0.1384, 0.9635], ["O", 0.007, 0.0233, 0.9657], ["N", 0.9879, 0.991, 0.5767], ["Ba", 0.4875, 0.5962, 0.9347], ["O", 0.8175, 0.9875, 0.8031], ["O", 0.5943, 0.8874, 0.6593], ["O", 0.5622, 0.5994, 0.7673], ["Ba", 0.1315, 0.6636, 0.6091], ["Ba", 0.1463, 0.3631, 0.8022], ["Ti", 0.1233, 0.5037, 0.8899], ["O", 0.8624, 0.3939, 0.6213], ["Ti", 0.5713, 0.5253, 0.7985], ["Ti", 0.0171, 0.0106, 0.6483], ["O", 0.6384, 0.0322, 0.8417], ["Ba", 0.7273, 0.1638, 0.8885], ["Ba", 0.0523, 0.2542, 0.7228], ["O", 0.525, 0.1712, 0.6105], ["O", 0.8455, 0.2908, 0.7051], ["Ba", 0.1621, 0.1529, 0.8836], ["Ti", 0.2282, 0.7423, 0.8082], ["Ba", 0.8829, 0.485, 0.84], ["Ti", 0.6638, 0.9786, 0.9508], ["Ti", 0.8222, 0.3552, 0.5876], ["Ti", 0.5166, 0.2505, 0.9437], ["Ba", 0.0752, 0.3079, 0.9449], ["Ba", 0.7359, 0.5268, 0.6426], ["Ba", 0.445, 0.0338, 0.6633], ["O", 0.2635, 0.4906, 0.9049], ["Ti", 0.8346, 0.8163, 0.5927], ["N", 0.3265, 0.1477, 0.5781], ["Ba", 0.4535, 0.6104, 0.6054], ["O", 0.6879, 0.8308, 0.5757], ["O", 0.2815, 0.4265, 0.7022], ["O", 0.9571, 0.7686, 0.8571], ["Ti", 0.1307, 0.9952, 0.5954], ["O", 0.6704, 0.3455, 0.9641], ["O", 0.7136, 0.7682, 0.6231], ["O", 0.9297, 0.1129, 0.6384], ["N", 0.1278, 0.0707, 0.6752], ["O", 0.7657, 0.4932, 0.7286], ["O", 0.6212, 0.6765, 0.8199], ["Ba", 0.892, 0.7991, 0.8112], ["O", 0.9647, 0.3665, 0.9051], ["O", 0.9922, 0.8738, 0.9184], ["O", 0.5961, 0.5908, 0.8852], ["O", 0.2879, 0.621, 0.5751], ["O", 0.9941, 0.8531, 0.6175], ["O", 0.2599, 0.8256, 0.6823], ["O", 0.6516, 0.8233, 0.9655], ["O", 0.1343, 0.8389, 0.964], ["O", 0.4891, 0.3983, 0.621], ["O", 0.123, 0.6746, 0.8956], ["Ti", 0.6879, 0.7918, 0.6582], ["O", 0.3609, 0.9067, 0.7957], ["Ba", 0.3362, 0.6496, 0.6764], ["Ba", 0.8766, 0.5243, 0.9313], ["N", 0.842, 0.2086, 0.5772], ["O", 0.5737, 0.6227, 0.6714], ["O", 0.7022, 0.3869, 0.8776], ["O", 0.3081, 0.6342, 0.8072], ["Ba", 0.6849, 0.0122, 0.6111], ["Ba", 0.4008, 0.5515, 0.8504], ["Ba", 0.5546, 0.824, 0.7899], ["O", 0.8383, 0.6957, 0.9635], ["O", 0.5045, 0.9704, 0.9643], ["O", 0.5194, 0.3876, 0.9225], ["O", 0.6029, 0.3338, 0.6827], ["N", 0.3281, 0.4221, 0.9708], ["Ba", 0.3101, 0.9064, 0.9269], ["O", 0.0509, 0.3594, 0.7612], ["Ti", 0.4886, 0.3112, 0.592], ["O", 0.8994, 0.535, 0.6778], ["Ti", 0.9885, 0.8636, 0.9523], ["Ti", 0.7718, 0.4039, 0.7001], ["Ti", 0.8166, 0.0935, 0.8296], ["O", 0.8649, 0.8435, 0.668], ["O", 0.1255, 0.4736, 0.8565], ["O", 0.5384, 0.1469, 0.9204], ["O", 0.3617, 0.8963, 0.6196]]}, "structure_after_r2scan": {"lattice_angstrom": [[9.567, 5.524, 0.0], [-9.567, 5.524, 0.0], [0.0, 0.0, 52.026]], "sites_fractional": [["Ga", 0.0023, 0.5049, 0.538], ["Ga", 0.1704, 0.8376, 0.5408], ["Ga", 0.9955, 0.9975, 0.5408], ["Ga", 0.1692, 0.3355, 0.5311], ["Ga", 0.329, 0.6621, 0.5416], ["Ga", 0.3344, 0.163, 0.5421], ["Ga", 0.4984, 0.493, 0.5388], ["Ga", 0.6672, 0.8316, 0.54], ["Ga", 0.503, 0.9971, 0.5374], ["Ga", 0.665, 0.3329, 0.5372], ["Ga", 0.8309, 0.6628, 0.5391], ["Ga", 0.835, 0.17, 0.5417], ["N", 0.1687, 0.6716, 0.5273], ["N", 0.3351, 0.0005, 0.527], ["N", 0.1667, 0.1642, 0.5281], ["N", 0.3367, 0.5016, 0.526], ["N", 0.4984, 0.8262, 0.5273], ["N", 0.4958, 0.3263, 0.5262], ["N", 0.6641, 0.663, 0.527], ["N", 0.8331, 0.0025, 0.5276], ["N", 0.6694, 0.167, 0.5266], ["N", 0.8327, 0.4998, 0.5259], ["N", 0.0007, 0.8329, 0.5278], ["N", 0.0016, 0.3362, 0.5263], ["Ga", 0.1678, 0.6685, 0.4899], ["Ga", 0.3333, 0.0001, 0.4897], ["Ga", 0.167, 0.1635, 0.4893], ["Ga", 0.3364, 0.5033, 0.4886], ["Ga", 0.4999, 0.8317, 0.4899], ["Ga", 0.4989, 0.3318, 0.4893], ["Ga", 0.6666, 0.6666, 0.4897], ["Ga", 0.8331, 0.0005, 0.4901], ["Ga", 0.6673, 0.1666, 0.4894], ["Ga", 0.833, 0.5006, 0.4889], ["Ga", 0.0005, 0.8329, 0.4901], ["Ga", 0.9975, 0.3333, 0.4886], ["N", 0.0, 0.5, 0.4771], ["N", 0.1667, 0.8333, 0.4771], ["N", 0.0, 0.0, 0.4771], ["N", 0.1667, 0.3333, 0.4771], ["N", 0.3333, 0.6667, 0.4771], ["N", 0.3333, 0.1667, 0.4771], ["N", 0.5, 0.5, 0.4771], ["N", 0.6667, 0.8333, 0.4771], ["N", 0.5, 0.0, 0.4771], ["N", 0.6667, 0.3333, 0.4771], ["N", 0.8333, 0.6667, 0.4771], ["N", 0.8333, 0.1667, 0.4771], ["Ga", 0.0, 0.5, 0.4395], ["Ga", 0.1667, 0.8333, 0.4395], ["Ga", 0.0, 0.0, 0.4395], ["Ga", 0.1667, 0.3333, 0.4395], ["Ga", 0.3333, 0.6667, 0.4395], ["Ga", 0.3333, 0.1667, 0.4395], ["Ga", 0.5, 0.5, 0.4395], ["Ga", 0.6667, 0.8333, 0.4395], ["Ga", 0.5, 0.0, 0.4395], ["Ga", 0.6667, 0.3333, 0.4395], ["Ga", 0.8333, 0.6667, 0.4395], ["Ga", 0.8333, 0.1667, 0.4395], ["N", 0.1667, 0.6667, 0.4272], ["N", 0.3333, 1.0, 0.4272], ["N", 0.1667, 0.1667, 0.4272], ["N", 0.3333, 0.5, 0.4272], ["N", 0.5, 0.8333, 0.4272], ["N", 0.5, 0.3333, 0.4272], ["N", 0.6667, 0.6667, 0.4272], ["N", 0.8333, 1.0, 0.4272], ["N", 0.6667, 0.1667, 0.4272], ["N", 0.8333, 0.5, 0.4272], ["N", 0.0, 0.8333, 0.4272], ["N", 1.0, 0.3333, 0.4272], ["Ga", 0.1667, 0.6667, 0.3895], ["Ga", 0.3333, 1.0, 0.3895], ["Ga", 0.1667, 0.1667, 0.3895], ["Ga", 0.3333, 0.5, 0.3895], ["Ga", 0.5, 0.8333, 0.3895], ["Ga", 0.5, 0.3333, 0.3895], ["Ga", 0.6667, 0.6667, 0.3895], ["Ga", 0.8333, 1.0, 0.3895], ["Ga", 0.6667, 0.1667, 0.3895], ["Ga", 0.8333, 0.5, 0.3895], ["Ga", 0.0, 0.8333, 0.3895], ["Ga", 1.0, 0.3333, 0.3895], ["N", 0.0, 0.5, 0.3772], ["N", 0.1667, 0.8333, 0.3772], ["N", 0.0, 0.0, 0.3772], ["N", 0.1667, 0.3333, 0.3772], ["N", 0.3333, 0.6667, 0.3772], ["N", 0.3333, 0.1667, 0.3772], ["N", 0.5, 0.5, 0.3772], ["N", 0.6667, 0.8333, 0.3772], ["N", 0.5, 0.0, 0.3772], ["N", 0.6667, 0.3333, 0.3772], ["N", 0.8333, 0.6667, 0.3772], ["N", 0.8333, 0.1667, 0.3772], ["Ga", 0.0, 0.5, 0.3396], ["Ga", 0.1667, 0.8333, 0.3396], ["Ga", 0.0, 0.0, 0.3396], ["Ga", 0.1667, 0.3333, 0.3396], ["Ga", 0.3333, 0.6667, 0.3396], ["Ga", 0.3333, 0.1667, 0.3396], ["Ga", 0.5, 0.5, 0.3396], ["Ga", 0.6667, 0.8333, 0.3396], ["Ga", 0.5, 0.0, 0.3396], ["Ga", 0.6667, 0.3333, 0.3396], ["Ga", 0.8333, 0.6667, 0.3396], ["Ga", 0.8333, 0.1667, 0.3396], ["N", 0.1667, 0.6667, 0.3273], ["N", 0.3333, 1.0, 0.3273], ["N", 0.1667, 0.1667, 0.3273], ["N", 0.3333, 0.5, 0.3273], ["N", 0.5, 0.8333, 0.3273], ["N", 0.5, 0.3333, 0.3273], ["N", 0.6667, 0.6667, 0.3273], ["N", 0.8333, 1.0, 0.3273], ["N", 0.6667, 0.1667, 0.3273], ["N", 0.8333, 0.5, 0.3273], ["N", 0.0, 0.8333, 0.3273], ["N", 1.0, 0.3333, 0.3273], ["H", 0.3333, 1.0, 0.3077], ["H", 0.1667, 0.1667, 0.3077], ["H", 0.3333, 0.5, 0.3077], ["H", 0.5, 0.8333, 0.3077], ["H", 0.6667, 0.6667, 0.3077], ["H", 0.6667, 0.1667, 0.3077], ["H", 0.8333, 0.5, 0.3077], ["H", 0.0, 0.8333, 0.3077], ["H", 1.0, 0.3333, 0.3077], ["Ga", 0.0022, 0.5003, 0.9973], ["Ga", 0.1641, 0.8309, 0.9997], ["Ga", 0.0012, 0.0081, 0.0007], ["Ga", 0.1906, 0.3536, 0.0022], ["Ga", 0.3327, 0.646, 0.9998], ["Ga", 0.3358, 0.1657, 0.9978], ["Ga", 0.4786, 0.498, 0.0003], ["Ga", 0.6661, 0.8314, 0.0011], ["Ga", 0.497, 0.9934, 0.9991], ["Ga", 0.6674, 0.3357, 0.9994], ["Ga", 0.8279, 0.6641, 0.0008], ["Ga", 0.833, 0.1668, 0.9993], ["N", 0.1702, 0.6655, 0.0107], ["N", 0.3329, 0.9988, 0.0112], ["N", 0.1734, 0.1731, 0.0112], ["N", 0.3359, 0.5037, 0.0201], ["N", 0.4951, 0.8264, 0.0118], ["N", 0.4983, 0.3361, 0.0109], ["N", 0.6588, 0.6606, 0.0118], ["N", 0.832, 0.0009, 0.0128], ["N", 0.6644, 0.1657, 0.0115], ["N", 0.8359, 0.5002, 0.0117], ["N", 0.9981, 0.8353, 0.0124], ["N", 0.0052, 0.3328, 0.0107], ["Ga", 0.1677, 0.666, 0.0489], ["Ga", 0.3335, 0.0001, 0.0492], ["Ga", 0.1685, 0.1681, 0.0494], ["Ga", 0.3338, 0.5007, 0.0544], ["Ga", 0.4982, 0.8314, 0.0495], ["Ga", 0.4994, 0.3341, 0.049], ["Ga", 0.6646, 0.6651, 0.0497], ["Ga", 0.8332, 0.0004, 0.05], ["Ga", 0.6662, 0.1664, 0.0493], ["Ga", 0.8342, 0.4999, 0.0494], ["Ga", 0.9998, 0.8336, 0.0497], ["Ga", 0.001, 0.3337, 0.049], ["N", 0.0, 0.5, 0.0622], ["N", 0.1667, 0.8333, 0.0622], ["N", 0.0, 0.0, 0.0622], ["N", 0.1667, 0.3333, 0.0622], ["N", 0.3333, 0.6667, 0.0622], ["N", 0.3333, 0.1667, 0.0622], ["N", 0.5, 0.5, 0.0622], ["N", 0.6667, 0.8333, 0.0622], ["N", 0.5, 0.0, 0.0622], ["N", 0.6667, 0.3333, 0.0622], ["N", 0.8333, 0.6667, 0.0622], ["N", 0.8333, 0.1667, 0.0622], ["Ga", 0.0, 0.5, 0.0998], ["Ga", 0.1667, 0.8333, 0.0998], ["Ga", 0.0, 0.0, 0.0998], ["Ga", 0.1667, 0.3333, 0.0998], ["Ga", 0.3333, 0.6667, 0.0998], ["Ga", 0.3333, 0.1667, 0.0998], ["Ga", 0.5, 0.5, 0.0998], ["Ga", 0.6667, 0.8333, 0.0998], ["Ga", 0.5, 0.0, 0.0998], ["Ga", 0.6667, 0.3333, 0.0998], ["Ga", 0.8333, 0.6667, 0.0998], ["Ga", 0.8333, 0.1667, 0.0998], ["N", 0.1667, 0.6667, 0.1121], ["N", 0.3333, 1.0, 0.1121], ["N", 0.1667, 0.1667, 0.1121], ["N", 0.3333, 0.5, 0.1121], ["N", 0.5, 0.8333, 0.1121], ["N", 0.5, 0.3333, 0.1121], ["N", 0.6667, 0.6667, 0.1121], ["N", 0.8333, 1.0, 0.1121], ["N", 0.6667, 0.1667, 0.1121], ["N", 0.8333, 0.5, 0.1121], ["N", 0.0, 0.8333, 0.1121], ["N", 1.0, 0.3333, 0.1121], ["Ga", 0.1667, 0.6667, 0.1498], ["Ga", 0.3333, 1.0, 0.1498], ["Ga", 0.1667, 0.1667, 0.1498], ["Ga", 0.3333, 0.5, 0.1498], ["Ga", 0.5, 0.8333, 0.1498], ["Ga", 0.5, 0.3333, 0.1498], ["Ga", 0.6667, 0.6667, 0.1498], ["Ga", 0.8333, 1.0, 0.1498], ["Ga", 0.6667, 0.1667, 0.1498], ["Ga", 0.8333, 0.5, 0.1498], ["Ga", 0.0, 0.8333, 0.1498], ["Ga", 1.0, 0.3333, 0.1498], ["N", 0.0, 0.5, 0.1621], ["N", 0.1667, 0.8333, 0.1621], ["N", 0.0, 0.0, 0.1621], ["N", 0.1667, 0.3333, 0.1621], ["N", 0.3333, 0.6667, 0.1621], ["N", 0.3333, 0.1667, 0.1621], ["N", 0.5, 0.5, 0.1621], ["N", 0.6667, 0.8333, 0.1621], ["N", 0.5, 0.0, 0.1621], ["N", 0.6667, 0.3333, 0.1621], ["N", 0.8333, 0.6667, 0.1621], ["N", 0.8333, 0.1667, 0.1621], ["Ga", 0.0, 0.5, 0.1997], ["Ga", 0.1667, 0.8333, 0.1997], ["Ga", 0.0, 0.0, 0.1997], ["Ga", 0.1667, 0.3333, 0.1997], ["Ga", 0.3333, 0.6667, 0.1997], ["Ga", 0.3333, 0.1667, 0.1997], ["Ga", 0.5, 0.5, 0.1997], ["Ga", 0.6667, 0.8333, 0.1997], ["Ga", 0.5, 0.0, 0.1997], ["Ga", 0.6667, 0.3333, 0.1997], ["Ga", 0.8333, 0.6667, 0.1997], ["Ga", 0.8333, 0.1667, 0.1997], ["N", 0.1667, 0.6667, 0.212], ["N", 0.3333, 1.0, 0.212], ["N", 0.1667, 0.1667, 0.212], ["N", 0.3333, 0.5, 0.212], ["N", 0.5, 0.8333, 0.212], ["N", 0.5, 0.3333, 0.212], ["N", 0.6667, 0.6667, 0.212], ["N", 0.8333, 1.0, 0.212], ["N", 0.6667, 0.1667, 0.212], ["N", 0.8333, 0.5, 0.212], ["N", 0.0, 0.8333, 0.212], ["N", 1.0, 0.3333, 0.212], ["H", 0.3333, 1.0, 0.2316], ["H", 0.1667, 0.1667, 0.2316], ["H", 0.3333, 0.5, 0.2316], ["H", 0.5, 0.8333, 0.2316], ["H", 0.6667, 0.6667, 0.2316], ["H", 0.6667, 0.1667, 0.2316], ["H", 0.8333, 0.5, 0.2316], ["H", 0.0, 0.8333, 0.2316], ["H", 1.0, 0.3333, 0.2316], ["O", 0.5122, 0.9831, 0.5724], ["N", 0.2004, 0.0022, 0.8803], ["Ba", 0.3598, 0.3482, 0.6642], ["Ba", 0.5789, 0.5473, 0.7205], ["O", 0.6657, 0.9501, 0.9172], ["Ba", 0.8414, 0.862, 0.8838], ["O", 0.3581, 0.1685, 0.962], ["Ti", 0.1365, 0.8332, 0.8675], ["O", 0.9127, 0.3011, 0.8165], ["O", 0.7391, 0.5134, 0.8009], ["Ti", 0.402, 0.0135, 0.5935], ["Ba", 0.9926, 0.3429, 0.6606], ["O", 0.1998, 0.872, 0.5767], ["O", 0.9806, 0.5101, 0.5727], ["O", 0.2604, 0.8596, 0.8406], ["O", 0.0127, 0.4909, 0.9628], ["O", 0.6675, 0.3507, 0.5731], ["O", 0.4684, 0.4438, 0.5728], ["O", 0.815, 0.6648, 0.5745], ["Ba", 0.441, 0.1225, 0.8335], ["O", 0.1745, 0.0984, 0.6253], ["O", 0.9167, 0.1089, 0.8591], ["O", 0.4323, 0.3463, 0.8666], ["O", 0.4202, 0.4042, 0.809], ["O", 0.2343, 0.4861, 0.6367], ["Ba", 0.9095, 0.4741, 0.7675], ["O", 0.0707, 0.6896, 0.7977], ["Ba", 0.1148, 0.2795, 0.5991], ["Ba", 0.0612, 0.8115, 0.6972], ["Ti", 0.5783, 0.4372, 0.8878], ["O", 0.8183, 0.1469, 0.9634], ["O", 0.0019, 0.0142, 0.965], ["N", 0.9922, 0.9888, 0.5776], ["Ba", 0.5057, 0.6288, 0.9334], ["O", 0.8217, 0.0012, 0.8057], ["O", 0.6167, 0.9084, 0.6595], ["O", 0.5849, 0.62, 0.7665], ["Ba", 0.1418, 0.6591, 0.6092], ["Ba", 0.1767, 0.407, 0.8029], ["Ti", 0.1413, 0.5264, 0.8887], ["O", 0.8749, 0.3953, 0.6211], ["Ti", 0.5873, 0.5391, 0.7974], ["Ti", 0.0291, 0.0436, 0.6516], ["O", 0.6577, 0.0932, 0.8412], ["Ba", 0.7346, 0.1759, 0.8893], ["Ba", 0.1, 0.3013, 0.7235], ["O", 0.5341, 0.1725, 0.6109], ["O", 0.884, 0.3315, 0.707], ["Ba", 0.1759, 0.222, 0.8784], ["Ti", 0.2541, 0.7835, 0.8084], ["Ba", 0.8914, 0.4958, 0.8397], ["Ti", 0.6665, 0.9876, 0.9506], ["Ti", 0.8326, 0.3584, 0.5876], ["Ti", 0.5186, 0.2638, 0.9431], ["Ba", 0.08, 0.3299, 0.9448], ["Ba", 0.7636, 0.5477, 0.6412], ["Ba", 0.4773, 0.0584, 0.662], ["O", 0.2773, 0.5114, 0.9051], ["Ti", 0.837, 0.812, 0.5918], ["N", 0.3304, 0.1472, 0.5795], ["Ba", 0.4656, 0.6134, 0.6054], ["O", 0.6902, 0.8309, 0.5752], ["O", 0.3301, 0.4748, 0.703], ["O", 0.9585, 0.7643, 0.8536], ["Ti", 0.128, 0.9779, 0.5967], ["O", 0.6707, 0.3443, 0.9638], ["O", 0.7266, 0.7801, 0.623], ["O", 0.9352, 0.1219, 0.6354], ["N", 0.1181, 0.1442, 0.6786], ["O", 0.84, 0.5691, 0.7248], ["O", 0.6354, 0.6898, 0.8184], ["Ba", 0.9033, 0.8096, 0.8086], ["O", 0.9817, 0.3885, 0.9037], ["O", 0.9706, 0.8214, 0.9208], ["O", 0.6207, 0.6184, 0.8861], ["O", 0.2929, 0.6148, 0.575], ["O", 0.9912, 0.8221, 0.6136], ["O", 0.2915, 0.866, 0.6844], ["O", 0.6608, 0.8362, 0.9656], ["O", 0.1354, 0.8357, 0.9645], ["O", 0.5069, 0.404, 0.6214], ["O", 0.1466, 0.7006, 0.8915], ["Ti", 0.7108, 0.8133, 0.6578], ["O", 0.3817, 0.9398, 0.793], ["Ba", 0.357, 0.6791, 0.6761], ["Ba", 0.8756, 0.5327, 0.9297], ["N", 0.8567, 0.2139, 0.5768], ["O", 0.5954, 0.6451, 0.6703], ["O", 0.7233, 0.4121, 0.8802], ["O", 0.337, 0.6773, 0.8101], ["Ba", 0.6958, 0.0164, 0.6093], ["Ba", 0.4339, 0.5884, 0.8507], ["Ba", 0.5718, 0.8433, 0.7879], ["O", 0.8302, 0.683, 0.9655], ["O", 0.5036, 0.9753, 0.9634], ["O", 0.5324, 0.4114, 0.9233], ["O", 0.6464, 0.3791, 0.6843], ["N", 0.3308, 0.4922, 0.9729], ["Ba", 0.2993, 0.9237, 0.9257], ["O", 0.0868, 0.4074, 0.7618], ["Ti", 0.4985, 0.3123, 0.5926], ["O", 0.9445, 0.5641, 0.6742], ["Ti", 0.9804, 0.8473, 0.9541], ["Ti", 0.8215, 0.4501, 0.6991], ["Ti", 0.8292, 0.1252, 0.8296], ["O", 0.8908, 0.8659, 0.6681], ["O", 0.1517, 0.4817, 0.8563], ["O", 0.5324, 0.1578, 0.9193], ["O", 0.3626, 0.8997, 0.6207]]}, "definitions": "The barrier for holes is the channel's valence edge less the insulator's, and that for electrons is the insulator's conduction edge less the channel's. By our own rule, the glass's valence edge passes over one filled level for every 20 anions, which in oxides usually puts it 0.2 to 0.7 eV under the highest, and with nitrogen can put it further. Its conduction edge passes over up to as many empty levels that are spread over fewer than ten atoms.", "run_times": ["r²SCAN and HSE06 on the channel's crystal (4 atoms): 11 s on 16 vCPUs (Intel Xeon).", "melt, quench and vibrations of the glass with PET-MAD, 6 runs (98 atoms): 744 to 1,005 s each on 4 vCPUs (Intel Xeon).", "r²SCAN relaxation of the glass in the DFT code, 6 runs (98 atoms): 299 to 1,301 s each on 16 vCPUs (AMD EPYC, Intel Xeon).", "levels of the glass in the DFT code, once with HSE06 and twice with dielectric-dependent PBE0, 6 runs (98 atoms): 352 to 414 s each on 16 vCPUs (AMD EPYC).", "melt and quench of the insulator on the channel with PET-MAD, 10 runs (277 atoms): 538 to 1,816 s each on 16 vCPUs (AMD EPYC, Intel Xeon).", "r²SCAN relaxation of the stack in the DFT code, 10 runs (367 atoms): 672 to 2,663 s each on 16 vCPUs (AMD EPYC, Intel Xeon)."]}